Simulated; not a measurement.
{"formula": "GeTe", "space_group": "Pmmn", "property": "Seebeck coefficient against doping and temperature", "of": {"carriers": "holes"}, "method": {"name": "Boltzmann equation at a constant relaxation time, on HSE06's bands with spin–orbit coupling, as our own script fitted them to its levels and r²SCAN's", "program": "The DFT code and BoltzTraP2 26.3.1", "known_error": "In our tests on 16 doped crystals with gaps under 1 eV in r²SCAN, it missed 66 measured coefficients by 20 μV/K in the median, and nine in ten by under 70."}, "notes": ["BoltzTraP2 interpolated the bands from 843 k-points that symmetry leaves distinct, and misses further points near the edges by about 13 meV.", "The undoped values hang on the gap, and the coefficient above all on the assumption that electrons and holes have the same relaxation time. At 300 K they hold only for a perfect crystal, since a real one's defects can outnumber so few carriers.", "Each mass is that of one parabolic band with as many holes and the same conductivity or Seebeck coefficient. Those are of the holes alone, and count the undoped crystal's own among them.", "The values without an axis are for grains of all orientations side by side.", "While one sign of carrier conducts, the coefficient depends on how the relaxation time changes with energy, and not on its length. The second set of values has scattering in proportion to the density of states, which in doped crystals missed measurements by more, nearly always falling short, and sometimes had the wrong sign.", "Doping only moves the Fermi level in the static crystal's bands, which is crude at 10²¹ per cm³. Phonon drag and polarons are left out, and whether the crystal can be so doped or so heated isn't calculated."], "caution": "Some of these results are doubtful; see the notes after them.", "values": {"seebeck_coefficient_microvolt_per_K": null}, "structure": {"origin_choice": 2, "cell": {"a": 4.188, "b": 5.954, "c": 4.285}, "sites": [["Ge", "2a", 0.25, 0.25, 0.1928], ["Te", "2b", 0.25, 0.75, 0.2515]], "relaxed_in": "r²SCAN+rVV10", "starting_structure": "a calculated one from the Alexandria database"}, "ground_state": {"method": "r²SCAN+rVV10", "program": "dft", "energy_above_hull_meV_per_atom": 46, "magnetic_order": "none"}, "notes_on_the_results": {"notes": ["The interpolation misses further points near the edges by about 13 meV, which is more than our check allows. So the figures are only a guide, and aren't counted as this crystal's values.", "The bands are r²SCAN's, corrected by a fit to HSE06's own levels at 87 k-points. Near the edges the fit misses a point that is left out of it by about 8 meV, on average.", "The bands have a gap of 0.45 eV, against a gap of 0.22 eV in r²SCAN with spin–orbit coupling.", "Within 0.3 eV of their top, the valence bands have maxima at a point near k = (0, 0.42, 0.5) (2 valleys), at a point near k = (0, 0, 0.36) (2 valleys, 0.08 eV lower), at a point near k = (0.18, 0.35, 0.18) (8 valleys, 0.17 eV lower) and at the zone-boundary point k = (0.5, 0.5, 0) (one valley, shared by 2 bands, 0.20 eV lower). Here k is in the reciprocal axes of the conventional cell. Valleys with a barrier of under 15 meV between them count as one.", "The undoped crystal's own electrons and holes change the coefficient by 10 μV/K or more up to 10¹⁸ per cm³ at 600 K and up to 10¹⁹ at 900 K, and the second set's often at heavier doping and lower temperature too. Those values hang on the gap, and on giving electrons and holes the same relaxation time.", "The highest power factor is sought among the dopings of 10¹⁷ to 10²¹ per cm³ that give the coefficient the carriers' own sign, and leave the Fermi level within 0.5 eV of the gap. At 300 K its coefficient is under 100 μV/K in size, so the carriers' own conduction of heat would leave a poor thermoelectric.", "The remaining notes are on the crystal's structure and ground state.", "The crystal lies 46 meV per atom above another structure of this formula, one from Alexandria in space group R-3m, whose strongest bonds, judged by their lengths, form layers.", "Another structure of this formula, one from the Materials Project in space group R3m, lies 21 meV per atom below the crystal.", "In r²SCAN+rVV10, a gap as narrow as this crystal's is often half the real one, or less."]}, "run_times": {"this_property": ["r²SCAN single point, 2 runs (4 atoms): 5 s (90 k-points) and 6 s (350 k-points) on 4 vCPUs (AMD EPYC).", "r²SCAN single point with band energies, 6 runs (4 atoms, 216 k-points): from 7 s (bands at 39 k-points) to 13 s (bands at 217 k-points) on 4 vCPUs (AMD EPYC), summing to 54 s.", "r²SCAN+SOC single point with band energies, 7 runs (4 atoms, 200 k-points): from 5 s (bands at 72 k-points) to 21 s (bands at 142 k-points) on 16 vCPUs, summing to 85 s.", "r²SCAN+SOC single point with band energies, 3 runs (4 atoms, 200 k-points): from 14 s (bands at 10 k-points) to 17 s (bands at 22 k-points) on 4 vCPUs (Intel Xeon), summing to 47 s.", "Gaussian-process model of a hybrid's correction to the bands, 4 runs: 4 to 5 s each on 4 vCPUs (Intel Xeon), summing to 18 s.", "HSE06+SOC single point with band energies, 3 runs (4 atoms, 64 k-points, light settings): from 44 s to 74 s (both of those: bands at 20 k-points) on 16 vCPUs (Intel Xeon), summing to 2.7 min.", "BoltzTraP2, band interpolation and Boltzmann transport (4 atoms, 8 bands, 843 irreducible k-points): 47 s on 4 vCPUs (Intel Xeon).", "BoltzTraP2, band interpolation and search for valleys (4 atoms, 8 bands, 843 irreducible k-points): 44 s on 4 vCPUs (Intel Xeon).", "Together these used 81 vCPU-minutes."]}}